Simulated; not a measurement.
{"step": "cyclo[CH(SiH2)CHCHCHCH]* → cyclo[CH(SiH)CHCHCHCH]* + H*", "face": "δ-Ni₂Si(100)", "about": "Part of a network of reactions for the thermal atomic layer deposition of Ni2Si on itself. The slab was cut from the crystal at rev-vdW-DF2's lattice (a = 5.016, b = 3.715, c = 7.040 Å), and is 6.9 Å thick, with its lowest 44% of atoms held and Ni outermost. In rev-vdW-DF2 it had the lowest surface energy, by only 1 to 3%, of 57 endings of 9 low-index faces that aren't polar, each in its smallest cell, at chemical potentials midway between those of the film's equilibria with its two neighbouring solids. In rev-vdW-DF2's tests of this slab with Cl, CO and an adatom, a finer k-mesh than the energies' moved an energy of adsorption by up to 0.007 eV (0.5%), a wider cell (where the site was the same) by 0.009 eV (0.7%), and more held layers by 0.07 eV (5.0%), where the percentages are of those energies' mean size. The film is taken to be this form of the crystal, though it may grow in another, or be amorphous.", "method": "Plane-wave PAW DFT in our DFT code. rev-vdW-DF2 made the structures and vibrations, from starts that learned potentials proposed, and r²SCAN+rVV10, optB88-vdW and RPBE are single points on those structures. optB88-vdW is close kin to rev-vdW-DF2, so their agreement shows little, and RPBE has no dispersion, so it binds large fragments too weakly. A star marks what is adsorbed. Each fragment is alone in its cell on a clean face, where a film that grows is crowded and rough. Energies are electronic, with no zero-point energy unless they say so. The slab is Ni48Si24, with its lowest 32 atoms held, in a cell of 1.05 nm² by 22.5 Å, with a dipole correction. Its k-mesh is 2×2 shifted for structures and 3×3 for energies, which are extrapolated from a Gaussian smearing of 0.2 eV. Each energy had a search for lower electronic states. rev-vdW-DF2's also tested for a magnet, and the other methods have spin only where it found one. Wavenumbers are with the slab held still, so by the reduced mass the stretch of a bond to one of its atoms is too low, by up to about half where that atom is much the lighter. Reactants and products are each at their lowest found, and apart, from runs that aren't among those timed here. Atoms count as bonded within 1.22 times the sum of their covalent radii plus 0.1 Å, and hollows of different stacking aren't told apart.", "search": "The learned potential PET-MAD began 18 scans and 40 guesses with the bonds half made, and refined the lowest, which it also tried at 24 other places. Another learned potential climbed from 32 copies of the lowest tops. DFT tried 1 of the lowest paths, and a lower one may exist. Moves between sites and conformers are taken to be faster than the step. One calculator jumped between all these structures, which is the likely cause of any warning on its trajectory's energy.", "known_errors": ["Against 15 barriers of small molecules on Ru, Rh, Ir and NiAl, derived from measurements (three are those of functionals that match molecular beams, one of them RPBE), the mean absolute error was 0.41 eV (46% of the mean size) in rev-vdW-DF2, 0.50 (55%) in r²SCAN+rVV10, 0.35 (39%) in optB88-vdW and 0.16 (18%) in RPBE. On average rev-vdW-DF2 put the 7 from the gas 0.56 eV (77%) too low, the 5 splittings on the surface 0.29 eV (31%) too low and the 3 recombinations 0.28 eV (22%) too high. In rev-vdW-DF2, 29 differences between them of over 0.2 eV (0.87 on average) were 58% off, and 86% had the right sign. So rev-vdW-DF2 missed our pass mark (0.2 eV and 25%, with differences under 50% off and 85% right in sign). RPBE met it. Trends between faces are barely tested. No measured case had a halogen, a precursor or a large ligand, or was on Mo or a silicide.", "A random 162 steps were searched again on PET-MAD alone, about three times as hard and from another seed. In rev-vdW-DF2 its top was over 0.1 eV lower (about 14% of a typical barrier) in 24, and that much higher in 11. Only 10 of the lower ones were converged saddles that lead to the products, and those were at most 0.5 eV lower.", "As a test of the program alone, VASP made r²SCAN+rVV10 single points on the same structures for 1099 steps of smaller fragments without spin. Its barriers differed from our DFT code's by a mean 0.004 eV (0.6% of their mean size), and by at most 0.03."], "outcome": "The top is a saddle that was converged on DFT's forces, with a negative curvature along its mode. DFT relaxations from its two sides gave the structures before and after it. Those could stop at 0.05 eV/Å, so either may be a shelf and no true minimum.", "top_above_the_reactants_eV": {"rev-vdW-DF2": 0.24, "r²SCAN+rVV10": 0.22, "optB88-vdW": 0.29, "RPBE": 0.21, "range": "0.08 eV, 33% of their mean size (0.07 eV without RPBE)"}, "reaction_energy_eV": {"rev-vdW-DF2": 0.12, "r²SCAN+rVV10": 0.07, "optB88-vdW": 0.18, "RPBE": 0.06, "range": "0.12 eV, 112% of their mean size (0.11 eV without RPBE)", "signs": "agree"}, "rates": {"about": "By transition-state theory, at kT/h over the highest in free energy of the top and the two sides, with no tunnelling, diffusion or count of equivalent paths. Where two fragments meet, a constant is per site, and is to be multiplied by both coverages. The adsorbate's atoms vibrate harmonically on a rigid slab, with imaginary modes and those under 50 cm⁻¹ raised to that, which understates the entropy of what is loosely bound.", "°C": [200, 300, 400], "forward": {"rev-vdW-DF2_zero_point_change_to_the_top_eV": -0.06, "rev-vdW-DF2_prefactor_over_the_top_at_300_°C_per_s": "1.6e+13", "log10_rate_constant_per_s": {"rev-vdW-DF2": [11.2, 11.6, 11.9], "r²SCAN+rVV10": [11.4, 11.8, 12.1], "optB88-vdW": [10.6, 11.2, 11.5], "RPBE": [11.5, 11.9, 12.1], "range": [0.9, 0.7, 0.6], "range_without_RPBE": [0.8, 0.6, 0.6]}}, "backward": {"rev-vdW-DF2_zero_point_change_to_the_top_eV": -0.02, "rev-vdW-DF2_prefactor_over_the_top_at_300_°C_per_s": "6.9e+12", "log10_rate_constant_per_s": {"rev-vdW-DF2": [11.7, 11.9, 12.1], "r²SCAN+rVV10": [11.5, 11.7, 11.9], "optB88-vdW": [11.8, 12.0, 12.2], "RPBE": [11.5, 11.7, 11.9], "range": [0.3, 0.3, 0.3], "range_without_RPBE": [0.3, 0.3, 0.3]}}}, "in_rev-vdW-DF2": {"apart": {"cyclo[CH(SiH2)CHCHCHCH]*": "Si to 3 Ni and 2 Si; H to 1 Ni (×2); C to 1 Ni (×4)", "H*": "H to 2 Ni", "cyclo[CH(SiH)CHCHCHCH]*": "Si to 3 Ni and 3 Si; H to 1 Ni; C to 1 Ni (×4)"}, "along_the_path": {"before": {"eV_against_the_top_on_the_structures_mesh": -0.09, "parting_Si1–H2_Å": 1.71, "bonded": "Si to 3 Ni and 3 Si; H to 1 Ni (×2); C to 1 Ni (×4)"}, "top": {"eV_against_the_top_on_the_structures_mesh": 0.0, "parting_Si1–H2_Å": 2.16, "bonded": "Si to 3 Ni and 3 Si; H to 1 Ni (×2); C to 1 Ni (×4)"}, "after": {"eV_against_the_top_on_the_structures_mesh": -0.19, "parting_Si1–H2_Å": 2.9, "bonded": "Si to 3 Ni and 3 Si; H to 2 Ni; H to 1 Ni; C to 1 Ni (×4)"}}, "at_the_top": {"bonds_to_the_slab_Å": {"Si1–Ni(s)": [2.24, 2.27, 2.44], "Si1–Si(s)": [2.65, 2.65, 2.87], "H2–Ni(s)": [1.53], "H3–Ni(s)": [1.6], "C6–Ni(s)": [2.09], "C8–Ni(s)": [2.11], "C10–Ni(s)": [2.11], "C12–Ni(s)": [2.1]}, "own_bonds_Å": {"Si1–H3": 1.73, "Si1–C4": 1.94, "C4–C6": 1.52, "C6–C8": 1.42, "C8–C10": 1.48, "C4–C12": 1.53, "C10–C12": 1.42}, "bader_charge_e": -0.07, "bader_charges_e": {"Si1": 1.37, "C4": -0.59, "C6": -0.13, "C8": -0.11, "C10": -0.11, "C12": -0.13}, "work_function_eV": {"clean": 4.95, "with_it": 4.2}, "d_band_centre_of_the_bonded_atoms_when_clean_eV": -1.52, "largest_move_of_a_slab_atom_Å": 0.44, "wavenumbers_cm-1": "511i 143 146 198 221 242 316 331 373 425 430 535 555 649 728 736 748 758 849 878 898 906 955 957 1044 1045 1051 1161 1229 1300 1328 1386 1489 1704 2876 3072 3075 3089 3099", "structure_Å": "Si1 0.00 0.00 0.59; H2 -0.05 -2.09 1.14; H3 -1.61 0.08 1.23; C4 0.99 1.04 1.89; H5 0.64 0.66 2.87; C6 2.51 0.90 1.84; H7 2.98 0.00 2.25; C8 3.10 2.19 1.91; H9 4.08 2.40 2.33; C10 2.02 3.20 1.91; H11 2.18 4.20 2.32; C12 0.76 2.55 1.85; H13 -0.16 2.97 2.25; Ni(s) -0.09 -0.09 -1.84; Si(s) -1.70 -1.78 -0.90; Si(s) -0.56 2.23 -0.74; Si(s) 2.26 -0.45 -0.73; Ni(s) -2.04 0.47 -0.27; Ni(s) 0.56 -2.00 -0.26; Ni(s) 3.59 1.25 0.09; Ni(s) 1.06 3.65 0.09"}}, "run_times": ["a search for a fragment's poses with the learned potential PET-MAD (85 atoms): 584 s on 16 vCPUs (AMD EPYC).", "a search for a step's saddles with the learned potential PET-MAD (85 atoms): 664 s on 16 vCPUs (AMD EPYC).", "rev-vdW-DF2 search for a saddle and its ends in our DFT code, with the learned potential PET-MAD choosing the steps (85 atoms): 244 s on 16 vCPUs (AMD EPYC).", "rev-vdW-DF2 relaxation of a slab in our DFT code (72 atoms): 23 s on 16 vCPUs (AMD EPYC).", "rev-vdW-DF2 single point on a slab in our DFT code, with a search for lower electronic states, 3 runs (72 to 85 atoms): 21 to 200 s each on 16 vCPUs (AMD EPYC).", "r²SCAN+rVV10 single point on a slab in our DFT code, with a search for lower electronic states, 2 runs (72 to 85 atoms): 89 to 115 s each on 16 vCPUs (AMD EPYC).", "optB88-vdW single point on a slab in our DFT code, with a search for lower electronic states, 2 runs (72 to 85 atoms): 32 to 48 s each on 16 vCPUs (AMD EPYC).", "RPBE single point on a slab in our DFT code, with a search for lower electronic states, 2 runs (72 to 85 atoms): 26 to 28 s each on 16 vCPUs (AMD EPYC).", "searches for saddles and their ends with a learned potential, and not DFT (85 atoms): 22 s on one shared H100.", "rev-vdW-DF2 force constants of an adsorbate by finite differences in our DFT code, 3 runs (85 atoms): 268 to 597 s each on 16 vCPUs (AMD EPYC)."]}